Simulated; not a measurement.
{"formula": "BaAl2", "space_group": "C2/m", "property": "relaxed structure and formation energy", "method": {"name": "r²SCAN", "program": "dft", "known_error": "On alloys and other crystals with few anions or none in our tests, it missed measured formation enthalpies by 0.05 eV per atom and volumes by 1.5% on average. Its competing phases and elements may have used any of our builds. Put on one zero, their energies agreed within 0.13 meV per atom in nine of ten, but about one magnetic run in fifty ended in another state."}, "notes": ["A learned potential took the relaxation's first steps, and DFT finished it. No distortion of lower symmetry was looked for, except any that an order of spins or orbitals brings, so the crystal may be unstable against one.", "The hull is built from a list of measured and predicted phases of these elements, in the same method. Most of those were relaxed by a learned potential and then loosely by DFT, which in a few left the potential's cell as it was.", "The states at the Fermi level are averaged over about 0.1 eV.", "A label such as Al1 counts that element's sites, in the structure's order.", "The formation energy is relative to bcc Ba and fcc Al."], "structure": {"cell": {"a": 12.157, "b": 4.435, "c": 8.072, "beta": 126.55}, "sites": [["Ba", "4i", 0.0659, 0, 0.3439], ["Al", "4i", 0.2805, 0, 0.1598], ["Al", "4i", 0.3669, 0, 0.9235]], "relaxed_in": "r²SCAN", "before_relaxation": {"source": "a calculated one from the Alexandria database", "space_group": "C2/m", "cell": {"a": 12.121, "b": 4.484, "c": 8.092, "beta": 127.1}, "sites": [["Ba", "4i", 0.0656, 0, 0.3402], ["Al", "4i", 0.2828, 0, 0.1657], ["Al", "4i", 0.3645, 0, 0.9214]]}}, "values": {"formation_energy_eV_per_atom": -0.288, "energy_above_hull_meV_per_atom": 8, "cohesive_energy_eV_per_atom": 3.36, "band_gap_eV": 0.0, "states_at_fermi_level_per_eV_per_atom": 0.48, "unenhanced_sommerfeld_coefficient_mJ_per_K2_per_mol_of_atoms": 1.14, "density_g_per_cm3": 3.63, "volume_Å3_per_atom": 29.14, "magnetic_order": "none", "dimensions_of_bonding": 3, "is_polar": false, "nearest_neighbours_Å": {"Al–Al": 2.67, "Ba–Al": 3.51}, "neighbours": {"Ba": "12 Al at 3.51 to 4.34 Å and 5 Ba (1 at 3.70, 2 at 4.23 and 2 at 4.44 Å)", "Al1": "5 Al (3 at 2.67 and 2 at 3.14 Å) and 6 Ba at 3.61 to 3.94 Å", "Al2": "4 Al (3 at 2.67 and 1 at 2.69 Å) and 5 Ba (2 at 3.51, 2 at 3.54 and 1 at 3.86 Å)"}, "lowest_mixture_of_other_formulas": [{"formula": "Ba21Al40", "space_group": "P31m", "share_of_atoms": 0.924, "formation_energy_eV_per_atom": -0.298, "structure_is_from": "the Materials Project"}, {"formula": "BaAl4", "space_group": "I4/mmm", "share_of_atoms": 0.076, "formation_energy_eV_per_atom": -0.28, "structure_is_from": "the Materials Project"}], "energy_above_that_mixture_meV_per_atom": 8}, "notes_on_the_results": {"notes": ["Another structure of this formula, one built by analogy with a form of SrAl₂, in space group P4/nmm, lies 3 meV per atom below the crystal, which counts as a tie, and has nearly the same volume.", "No lower state came from starting with parallel or opposed spins."]}, "run_times": {"relaxation_and_ground_state": ["The learned potential PET-MAD, first guess at the structure, which DFT may not use (6 atoms): 11 s on 4 vCPUs (Intel Xeon).", "r²SCAN single point, 8 runs (6 atoms): from 7 s (240 k-points, light settings) to 22 s (192 k-points, spin-polarised, light settings) on 4 vCPUs (Intel Xeon), summing to 1.7 min.", "r²SCAN single point, 4 runs (12 atoms, spin-polarised, light settings): from 7 s (120 k-points) to 10 s (96 k-points) on 16 vCPUs (Intel Xeon), summing to 33 s.", "r²SCAN relaxation (6 atoms, 240 k-points, 6 steps): 11 s on 16 vCPUs (Intel Xeon).", "r²SCAN single point with band energies (6 atoms, 288 k-points, bands at 347 k-points): 6 s on 16 vCPUs (Intel Xeon).", "Together these used 21 vCPU-minutes."]}}